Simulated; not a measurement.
{"formula": "Ba3Ag2Bi4", "space_group": "C2/m", "property": "relaxed structure and formation energy", "method": {"name": "r²SCAN+rVV10", "program": "dft"}, "notes": ["DFT took every step of the relaxation. No distortion of lower symmetry was looked for, except any that an order of spins or orbitals brings, so the crystal may be unstable against one.", "The hull is built from a list of measured and predicted phases of these elements, in the same method. Most of those were relaxed by a learned potential and then loosely by DFT, which in a few left the potential's cell as it was.", "In our tests the cohesive energies of 22 transition metals missed by 0.4 eV per atom on average, and a compound carries its elements' errors in proportion.", "Without spin–orbit coupling, which lowers free atoms of Tl, Pb, Bi and Po, the cohesive energy is too high.", "A label such as Ba1 counts that element's sites, in the structure's order.", "The formation energy is relative to bcc Ba, fcc Ag and rhombohedral Bi.", "Our list of phases has no other structure of this formula, so none was compared."], "caution": "Some of these results are doubtful; see the notes after them.", "structure": {"cell": {"a": 12.979, "b": 5.012, "c": 9.739, "beta": 106.33}, "sites": [["Ba", "2a", 0, 0, 0], ["Ba", "4i", 0.3814, 0, 0.318], ["Ag", "4i", 0.2975, 0, 0.6306], ["Bi", "4i", 0.0953, 0, 0.3845], ["Bi", "4i", 0.2864, 0, 0.9259]], "relaxed_in": "r²SCAN+rVV10", "before_relaxation": {"source": "a calculated one from the Alexandria database", "space_group": "C2/m", "cell": {"a": 13.024, "b": 5.133, "c": 9.849, "beta": 105.36}, "sites": [["Ba", "2a", 0, 0, 0], ["Ba", "4i", 0.3795, 0, 0.313], ["Ag", "4i", 0.2981, 0, 0.6271], ["Bi", "4i", 0.0919, 0, 0.388], ["Bi", "4i", 0.2866, 0, 0.9249]]}}, "values": {"formation_energy_eV_per_atom": -0.731, "energy_above_hull_meV_per_atom": 68, "cohesive_energy_eV_per_atom": 3.31, "band_gap_eV": 0.0, "states_at_fermi_level_per_eV_per_atom": null, "unenhanced_sommerfeld_coefficient_mJ_per_K2_per_mol_of_atoms": null, "density_g_per_cm3": 7.99, "volume_Å3_per_atom": 33.78, "magnetic_order": "none", "formation_energy_with_spin_orbit_eV_per_atom": -0.729, "band_gap_with_spin_orbit_eV": 0.0, "states_at_fermi_level_with_spin_orbit_per_eV_per_atom": null, "dimensions_of_bonding": 3, "is_polar": false, "nearest_neighbours_Å": {"Ag–Bi": 2.89, "Ba–Ag": 3.51, "Ba–Bi": 3.6}, "neighbours": {"Ba1": "8 Bi (2 at 3.60, 4 at 3.66 and 2 at 3.98 Å)", "Ba2": "4 Ag (1 at 3.51, 2 at 3.55 and 1 at 4.06 Å), 8 Bi at 3.66 to 3.94 Å and 1 Ba at 3.99 Å", "Ag": "4 Bi (2 at 2.89, 1 at 2.92 and 1 at 3.02 Å), 4 Ba (1 at 3.51, 2 at 3.55 and 1 at 4.06 Å) and 2 Ag at 3.54 Å", "Bi1": "3 Ag (2 at 2.89 and 1 at 3.02 Å), 6 Ba at 3.60 to 3.94 Å and 1 Bi at 3.78 Å", "Bi2": "1 Ag at 2.92 Å, 2 Bi at 3.17 Å and 6 Ba at 3.66 to 3.98 Å"}, "lowest_mixture_of_other_formulas": [{"formula": "BaAgBi", "space_group": "P6_3/mmc", "share_of_atoms": 0.667, "formation_energy_eV_per_atom": -0.791, "structure_is_from": "the Materials Project"}, {"formula": "BaBi2", "space_group": "P2_1/m", "share_of_atoms": 0.333, "formation_energy_eV_per_atom": -0.817, "structure_is_by_analogy": true}], "energy_above_that_mixture_meV_per_atom": 68}, "notes_on_the_results": {"notes": ["The values with spin–orbit coupling rest on a further run, with no atom moved. All the others leave it out. Its states at the Fermi level have no value with spin–orbit coupling, since the further runs, on their own k-points, don't agree well enough with the ground state.", "Started from a learned potential's guess instead, DFT relaxes the crystal into another form, which isn't clearly lower.", "No moments survive from a start with parallel spins.", "It has no gap, as the valence and conduction bands overlap, by at least 0.20 eV.", "With spin–orbit coupling any gap is at most 0.03 eV.", "Its bands, in r²SCAN+rVV10, touch or overlap only slightly, and that functional can close a real gap.", "No value is given for the states at the Fermi level or the Sommerfeld coefficient, since the k-mesh may be too coarse for them."], "on_the_method": {"known_error": "On compounds with a large volume per atom in our tests, it missed measured formation enthalpies by 0.06 eV per atom and volumes by 1.7% on average. Its competing phases and elements may have used any of our builds. Put on one zero, their energies agreed within 0.13 meV per atom in nine of ten, but about one magnetic run in fifty ended in another state."}}, "run_times": {"relaxation_and_ground_state": ["The learned potential PET-MAD, first guess at the structure, which DFT may not use (9 atoms): 11 s on 4 vCPUs (Intel Xeon).", "r²SCAN+rVV10 single point, 4 runs (9 atoms): from 18 s (30 k-points, spin-polarised) to 27 s (120 k-points, light settings) on 4 vCPUs (Intel Xeon), summing to 90 s.", "r²SCAN+rVV10 single point, 5 runs (9 atoms): from 5 s (120 k-points, spin-polarised, light settings) to 17 s (192 k-points) on 16 vCPUs, summing to 40 s.", "r²SCAN+rVV10 relaxation, 3 runs (9 atoms): from 12 s (60 k-points, 5 steps) to 40 s (120 k-points, 11 steps) on 16 vCPUs (Intel Xeon), summing to 72 s.", "r²SCAN+rVV10 single point with band energies, 3 runs (9 atoms, 180 k-points): from 9 s (bands at 231 k-points) to 18 s (bands at 15 k-points) on 16 vCPUs, summing to 36 s.", "r²SCAN+rVV10 single point with density of states (9 atoms, 81 k-points, 648-point k-mesh for the density of states): 12 s on 16 vCPUs (AMD EPYC).", "r²SCAN+rVV10+SOC single point with density of states (9 atoms, 81 k-points, 648-point k-mesh for the density of states): 6.4 min on 16 vCPUs (Intel Xeon).", "r²SCAN+rVV10+SOC single point with band energies (9 atoms, 81 k-points, bands at 13 k-points): 10 s on 16 vCPUs (AMD EPYC).", "Together these used 2.6 vCPU-hours."]}}